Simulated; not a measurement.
{"subject": "Diffusion of one Pd adatom at a B step (with a triangular microfacet) of Ag(111)", "series": ["Adatoms at a B step (with a triangular microfacet) of Ag(111), in which the adatom changes", "Pd adatoms at a B step (with a triangular microfacet) of metals' close-packed faces, in which the substrate's metal changes"], "substrate": "The cell has Ag₉₆ and one adatom, in 11.53 × 13.52 Å at 90°, and is 25.5 Å high. It was cut from the fcc crystal (a = 4.077 Å in r²SCAN+rVV10), with close-packed rows along x, and its lowest 48 atoms are held. The slab is the vicinal (3 3 2) face, whose straight steps have no kinks and lie only five or six rows apart. The clean slab was relaxed in each semilocal method, also from one random shake, which found nothing lower by over 0.02 eV. No other reconstruction was tried, whatever the real face does.", "method": {"r²SCAN+rVV10": "Plane-wave PAW in the DFT code, with a cutoff of 450 eV (the middle of a smooth one), 3 × 3 k-points centred on Γ, Gaussian smearing of 0.15 eV extrapolated to zero, and a dipole correction. Sites and saddles were run without spin, unless a test of each found a lower magnetic state. Each site and saddle is converged to 0.03 eV/Å on DFT's own forces, and each saddle's DFT curvature along its path is negative or nearly zero, unless a doubt says otherwise. Forces had an SCF tolerance of 1e-6 eV an atom, which is looser than the default. Each energy had the default, and the program's search for lower electronic states.", "PBEsol": "Converged in the same way at its own lattice constant (-0.6%), with a cutoff of 420 eV. Its points began at r²SCAN+rVV10's, and it had no search of its own for other sites or paths.", "RPBE": "Converged in the same way at its own lattice constant (+3.3%), with a cutoff of 420 eV. Its points began at r²SCAN+rVV10's, and it had no search of its own for other sites or paths.", "search": "The learned potential PET-MAD-S v1.6.0, corrected to this case's 27 r²SCAN+rVV10 points, proposed the structures. From 18 unlike places it found 6 sites and traced 4 paths between sites, and 4 exchanges with one surface atom, of which DFT followed the lowest if it came within about 0.6 eV of the hops. Every energy here is DFT's, but which sites a saddle joins, and the stability of each point in other directions, rest on that corrected potential.", "left_out": "The energies have no zero-point or thermal part, and no spin–orbit coupling. The cell is neutral, and the surface has no defects but those named."}, "known_errors": ["Against 5 measured barriers along steps, r²SCAN+rVV10's median error is 35% (0.27 eV), and against 10 measured Ehrlich–Schwoebel barriers it is 0.15 eV (120% of their mean size), with 0.68 eV the worst. PBEsol's are 39% and 136%, and RPBE's 30% and 98%. Always guessing the median measured value would err by 18% and 0.05 eV (44%), so both miss our marks. It was noticed afterwards that one measured descent probably counts from a trap at the step's brink. Counted so, r²SCAN+rVV10's median error falls to 0.10 eV (85%), which still misses. Real steps have kinks, at which descent can be easier. On flat faces, mostly of metals, r²SCAN+rVV10's barriers have a median error of 26% against 87 measurements, which misses our mark of 20%.", "Against 26 measured adsorption energies of metal atoms, nearly all on metals, r²SCAN+rVV10's median error is 26% (0.53 eV; always guessing the measured median gives 15%), and it binds too strongly in 21. That misses our mark of 10%.", "A harder search from other starts, begun on another potential, was made for 7 random cases of this sort (1 slower one had not ended, and may do worse). It changed none of 27 barriers by over 0.03 eV, and 1 more had a value in only one of the searches. Rearranged structures are only met by chance, and it met one over 0.1 eV below the usual search's lowest in none of those cases.", "In 4 random cases at steps, one more layer with a finer k-mesh and more vacuum changed barriers by a mean of 0.02 eV (4% of their mean size) and at most 0.05 eV, and adsorption energies by a mean of 0.01 eV (1% or less of their mean size) and at most 0.01 eV. It changed one case's Ehrlich–Schwoebel barriers by more, from +0.09 to -0.06 eV by a hop, and from -0.07 to -0.16 by exchange. Wider terraces weren't tried. "], "meanings": "An adsorption energy is from the clean slab and the free atom, and is negative where the atom binds. The terrace's hop runs along the step, between the first and second rows behind the edge's own. A barrier for descending counts from the lowest site at the brink, or from the terrace's if the brink has none. An Ehrlich–Schwoebel barrier is the descent's saddle less that of the terrace's hop. In an exchange the adatom takes the place of an atom of the edge, and pushes it out to the step's foot. Exchange on the terrace and along the foot isn't covered, though on some (100) faces it is the terrace's easier move.", "energies_eV": {"barrier for hopping on the terrace": {"r²SCAN+rVV10": 0.042, "PBEsol": 0.058, "RPBE": 0.041}, "barrier for hopping along the step's foot": {"r²SCAN+rVV10": 0.419, "PBEsol": 0.445, "RPBE": 0.336}, "barrier for descending by a hop": {"r²SCAN+rVV10": 0.712, "PBEsol": 0.707, "RPBE": 0.559}, "Ehrlich–Schwoebel barrier, by a hop": {"r²SCAN+rVV10": 0.66, "PBEsol": 0.637, "RPBE": 0.48}, "barrier for descending by exchange": {"r²SCAN+rVV10": 0.04, "PBEsol": 0.074, "RPBE": 0.06}, "Ehrlich–Schwoebel barrier, by exchange": {"r²SCAN+rVV10": -0.011, "PBEsol": 0.004, "RPBE": -0.018}, "energy at the step's foot, from the terrace": {"r²SCAN+rVV10": -0.841, "PBEsol": -0.83, "RPBE": -0.586}, "adsorption energy at the step's foot": {"r²SCAN+rVV10": -3.901, "PBEsol": -3.81, "RPBE": -2.654}}, "agreement_between_methods": ["The barrier for hopping along the step's foot spans 0.109 eV among these 3 methods, or 27% of their mean size.", "The adsorption energy at the step's foot spans 1.247 eV among these 3 methods, or 36% of their mean size.", "Of descent by a hop and descent by exchange, descent by exchange is lower in r²SCAN+rVV10, PBEsol and RPBE."], "rates_per_second": {"about": "At 25, 100, 250 and 400 °C, for crossing one copy of that saddle from the site that its barrier counts from, by transition-state theory with no tunnelling or recrossing. Every method takes r²SCAN+rVV10's prefactors, which treat the adatom alone, on a held slab, as a quantum harmonic oscillator. The prefactors haven't been checked against measurements, and an error of 0.1 eV in a barrier changes a rate 49-fold at 25 °C and 5.6-fold at 400 °C.", "hopping on the terrace": {"prefactor": "1.9e12, 1.9e12, 1.9e12, 1.9e12 (from vibrations of 2.3, 2.4 and 4.5 THz at the site, and 3.0 and 4.5 THz across the saddle)", "note": "The barrier is under 3 kT from 25 °C in r²SCAN+rVV10, PBEsol and RPBE. The motion is then no longer by separate hops, and the rate is only a scale.", "r²SCAN+rVV10": "3.7e11, 5.1e11, 7.5e11, 9.2e11", "PBEsol": "2.0e11, 3.1e11, 5.2e11, 7.0e11", "RPBE": "3.9e11, 5.3e11, 7.6e11, 9.4e11", "fastest_over_slowest": "1.9, 1.7, 1.5, 1.3"}, "hopping along the step's foot": {"prefactor": "1.9e12, 1.9e12, 1.9e12, 1.9e12 (from vibrations of 2.3, 3.4 and 4.0 THz at the site, and 3.8 and 4.4 THz across the saddle)", "r²SCAN+rVV10": "1.6e5, 4.3e6, 1.8e8, 1.4e9", "PBEsol": "5.8e4, 1.9e6, 1.0e8, 9.0e8", "RPBE": "4.1e6, 5.6e7, 1.1e9, 5.9e9", "fastest_over_slowest": "70, 30, 11, 6.5"}, "descending by a hop": {"prefactor": "1.3e12, 1.3e12, 1.3e12, 1.3e12 (from vibrations of 1.2, 3.3 and 4.5 THz at the site, and 3.2 and 4.3 THz across the saddle)", "r²SCAN+rVV10": "1.2e0, 3.2e2, 1.8e5, 6.2e6", "PBEsol": "1.5e0, 3.7e2, 2.0e5, 6.7e6", "RPBE": "4.7e2, 3.7e4, 5.5e6, 8.6e7", "fastest_over_slowest": "3.9e2, 1.2e2, 30, 14"}, "descending by exchange": {"prefactor": "1.9e12, 1.9e12, 1.9e12, 1.9e12 (assumed to be that for hopping on the terrace, so these rates may be tenfold off or more)", "note": "The barrier is under 3 kT from 25 °C in r²SCAN+rVV10, PBEsol and RPBE. The motion is then no longer by separate hops, and the rate is only a scale.", "r²SCAN+rVV10": "4.0e11, 5.5e11, 7.8e11, 9.5e11", "PBEsol": "1.1e11, 1.9e11, 3.7e11, 5.3e11", "RPBE": "1.8e11, 2.9e11, 5.0e11, 6.7e11", "fastest_over_slowest": "3.8, 2.9, 2.1, 1.8"}}, "sites_and_saddles_in_r²SCAN+rVV10": {"terrace site": {"nearest_neighbours_A": "2 Ag at 2.62, 1 Ag at 2.63", "distance_beyond_the_edge's_row_A": -3.23, "height_over_the_edge's_row_A": 2.04, "most_displaced_atom_of_the_slab": "Ag, by 0.08 Å", "adatom's_Bader_charge_e": -0.18, "adatom's_Hirshfeld_moment_muB": 0.0, "change_in_the_work_function_eV": -0.03, "atoms_around_the_adatom_A": "Pd 0.00 0.00 0.00; Ag 1.51 1.15 -1.81; Ag -1.51 1.15 -1.81; Ag 0.00 -1.37 -2.25; Ag 0.00 3.50 -1.41; Ag 2.87 -1.31 -2.19; Ag -2.87 -1.31 -2.19"}, "saddle on the terrace": {"energy_over_the_terrace_site_eV": 0.042, "nearest_neighbours_A": "1 Ag at 2.58, 1 Ag at 2.59, 1 Ag at 2.79", "distance_beyond_the_edge's_row_A": -3.82, "height_over_the_edge's_row_A": 2.01, "most_displaced_atom_of_the_slab": "Ag, by 0.20 Å", "adatom's_Bader_charge_e": -0.18, "adatom's_Hirshfeld_moment_muB": 0.0, "change_in_the_work_function_eV": -0.02, "adatom's_rough_share_of_the_motion_along_the_path": 0.77, "atoms_around_the_adatom_A": "Pd 0.00 0.00 0.00; Ag -1.05 -0.84 -2.20; Ag 0.54 1.83 -1.74; Ag 1.84 -0.73 -1.97; Ag -2.31 1.61 -1.54; Ag 0.45 -3.20 -2.50; Ag 3.37 1.70 -1.64"}, "site at the brink": {"energy_over_the_terrace_site_eV": -0.01, "nearest_neighbours_A": "2 Ag at 2.58, 1 Ag at 2.88, 1 Ag at 2.91", "distance_beyond_the_edge's_row_A": -1.1, "height_over_the_edge's_row_A": 1.91, "most_displaced_atom_of_the_slab": "Ag, by 0.33 Å", "adatom's_Bader_charge_e": -0.2, "adatom's_Hirshfeld_moment_muB": 0.0, "change_in_the_work_function_eV": 0.01, "atoms_around_the_adatom_A": "Pd 0.00 0.00 0.00; Ag -0.80 -1.14 -2.16; Ag 0.84 1.72 -1.73; Ag -2.01 1.31 -1.58; Ag 2.03 -0.93 -1.87; Ag 0.69 0.30 -4.19; Ag 3.64 1.45 -1.68; Ag -3.64 -1.03 -2.03"}, "saddle of the descent by a hop": {"energy_over_the_terrace_site_eV": 0.702, "nearest_neighbours_A": "2 Ag at 2.56", "distance_beyond_the_edge's_row_A": 1.03, "height_over_the_edge's_row_A": 1.73, "most_displaced_atom_of_the_slab": "Ag, by 0.12 Å", "adatom's_Bader_charge_e": -0.14, "adatom's_Hirshfeld_moment_muB": 0.0, "change_in_the_work_function_eV": 0.05, "adatom's_rough_share_of_the_motion_along_the_path": 0.94, "atoms_around_the_adatom_A": "Pd 0.00 0.00 0.00; Ag 1.56 -0.71 -1.90; Ag -1.56 -0.71 -1.90; Ag 0.00 -3.07 -2.17; Ag 0.00 0.65 -3.84; Ag 4.36 -0.71 -1.89; Ag -4.36 -0.71 -1.89; Ag 2.90 -3.15 -2.24; Ag -2.90 -3.15 -2.24"}, "saddle of the descent by exchange": {"energy_over_the_terrace_site_eV": 0.03, "nearest_neighbours_A": "1 Ag at 2.58, 1 Ag at 2.60, 1 Ag at 2.76, 1 Ag at 2.89", "distance_beyond_the_edge's_row_A": -0.94, "height_over_the_edge's_row_A": 1.71, "most_displaced_atom_of_the_slab": "Ag, by 0.80 Å", "adatom's_Bader_charge_e": -0.21, "adatom's_Hirshfeld_moment_muB": 0.0, "change_in_the_work_function_eV": 0.02, "adatom's_rough_share_of_the_motion_along_the_path": 0.29, "atoms_around_the_adatom_A": "Pd 0.00 0.00 0.00; Ag -0.55 2.02 -1.50; Ag 1.07 -1.34 -1.95; Ag -1.79 -1.12 -1.77; Ag 2.22 1.16 -1.44; Ag -3.30 1.27 -1.51; Ag -0.43 0.15 -3.95"}, "site at the step's foot": {"energy_over_the_terrace_site_eV": -0.841, "nearest_neighbours_A": "1 Ag at 2.64, 3 Ag at 2.74, 1 Ag at 2.75", "distance_beyond_the_edge's_row_A": 2.39, "height_over_the_edge's_row_A": -0.16, "most_displaced_atom_of_the_slab": "Ag, by 0.16 Å", "adatom's_Bader_charge_e": -0.23, "adatom's_Hirshfeld_moment_muB": 0.0, "change_in_the_work_function_eV": 0.04, "atoms_around_the_adatom_A": "Pd 0.00 0.00 0.00; Ag 0.00 -1.07 -2.41; Ag 1.45 1.42 -1.83; Ag -1.46 1.42 -1.83; Ag 1.44 -2.33 -0.23; Ag -1.44 -2.32 -0.23; Ag 2.88 -0.99 -2.26; Ag -2.89 -1.00 -2.27; Ag 0.00 3.85 -1.44"}, "saddle along the step's foot": {"energy_over_the_terrace_site_eV": -0.421, "nearest_neighbours_A": "2 Ag at 2.59, 2 Ag at 2.79", "distance_beyond_the_edge's_row_A": 2.34, "height_over_the_edge's_row_A": -0.15, "most_displaced_atom_of_the_slab": "Ag, by 0.27 Å", "adatom's_Bader_charge_e": -0.21, "adatom's_Hirshfeld_moment_muB": 0.0, "change_in_the_work_function_eV": 0.03, "adatom's_rough_share_of_the_motion_along_the_path": 0.87, "atoms_around_the_adatom_A": "Pd 0.00 0.00 0.00; Ag 0.00 1.61 -2.03; Ag 0.00 -2.58 -0.18; Ag -1.41 -0.95 -2.21; Ag 1.41 -0.95 -2.21; Ag 2.85 -2.32 -0.22; Ag -2.85 -2.32 -0.22; Ag 2.86 1.46 -1.81; Ag -2.86 1.46 -1.81"}}, "clean_surface": {"work_function_eV": {"r²SCAN+rVV10": 4.37, "PBEsol": 4.46, "RPBE": 4.12}}, "free_atom": {"moment_muB": {"r²SCAN+rVV10": 0.0, "PBEsol": 0.0, "RPBE": 0.0}}, "run_times": ["r²SCAN+rVV10 relaxation of a bulk metal in the DFT code (1 atoms): 8 s on 8 vCPUs (AMD EPYC).", "r²SCAN+rVV10 relaxation of a clean slab (96 atoms): 615 s on 16 vCPUs (AMD EPYC).", "search for sites and paths on the learned potential PET-MAD-S v1.6.0 (97 atoms): 373 s on 8 vCPUs (AMD EPYC).", "r²SCAN+rVV10 single points that steer the search in the DFT code, 8 runs (97 atoms): 13 to 35 s each on one H100.", "search for sites and paths on the learned potential PET-MAD-S v1.6.0, corrected to the DFT points so far, 3 runs (97 atoms): 179 to 482 s each on 8 vCPUs (AMD EPYC, Intel Xeon).", "r²SCAN+rVV10 points that settle a minimum, and its search for lower states, in the DFT code, 4 runs (97 atoms): 52 to 63 s each on one H100.", "r²SCAN+rVV10 points that settle a saddle, and its search for lower states, in the DFT code, 4 runs (97 atoms): 55 to 65 s each on one H100.", "r²SCAN+rVV10 single point of a clean slab, with the search for lower states, in the DFT code (96 atoms): 610 s on 16 vCPUs (AMD EPYC).", "r²SCAN+rVV10 states of a free atom in the DFT code (1 atoms): 108 s on 8 vCPUs (AMD EPYC).", "r²SCAN+rVV10 single points for the adatom's vibrations in the DFT code, 6 runs (97 atoms): 29 to 31 s each on one H100.", "PBEsol relaxation of a bulk metal in the DFT code (1 atoms): 8 s on 8 vCPUs (AMD EPYC).", "PBEsol relaxation of a clean slab, 2 runs (96 atoms): 49 to 337 s each on 16 vCPUs (AMD EPYC).", "PBEsol single point of a clean slab, with the search for lower states, in the DFT code (96 atoms): 371 s on 16 vCPUs (AMD EPYC).", "PBEsol states of a free atom in the DFT code (1 atoms): 14 s on 8 vCPUs (AMD EPYC).", "PBEsol points that settle a minimum, and its search for lower states, in the DFT code, 3 runs (97 atoms): 30 to 39 s each on one H100.", "PBEsol points that settle a saddle, and its search for lower states, in the DFT code, 4 runs (97 atoms): 37 to 44 s each on one H100.", "RPBE relaxation of a bulk metal in the DFT code (1 atoms): 8 s on 8 vCPUs (AMD EPYC).", "RPBE relaxation of a clean slab, 2 runs (96 atoms): 40 to 499 s each on 16 vCPUs (AMD EPYC).", "RPBE single point of a clean slab, with the search for lower states, in the DFT code (96 atoms): 484 s on 16 vCPUs (AMD EPYC).", "RPBE states of a free atom in the DFT code (1 atoms): 18 s on 8 vCPUs (AMD EPYC).", "RPBE points that settle a minimum, and its search for lower states, in the DFT code, 3 runs (97 atoms): 35 to 42 s each on one H100.", "RPBE points that settle a saddle, and its search for lower states, in the DFT code, 4 runs (97 atoms): 42 to 46 s each on one H100."]}